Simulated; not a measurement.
{"formula": "Rb2ZnCl4", "space_group": "Pnma", "property": "lattice thermal conductivity", "of": {"temperature_K": 300}, "method": {"name": "the phonons' Boltzmann equation by relaxation times, with three-phonon and isotope scattering, and wave-like tunnelling between branches, on forces from r²SCAN+rVV10", "program": "The DFT code and phono3py 4.13, with our own scripts for the force constants", "known_error": "In our tests near 300 K, some in PBEsol, crystals that were too anharmonic for this method or had imaginary modes came out at 0.3 to 4 times the measured value."}, "notes": ["The crystal is taken as perfectly ordered, and any mixing of its elements on one kind of site, as in a solid solution, would usually lower the conductivity, and greatly if their masses differ widely.", "An element's sites are numbered in the order in which the structure lists them.", "Wavevectors q are in the reciprocal axes of the conventional cell.", "The remaining notes are on the crystal's structure and ground state.", "The gap of a halide in r²SCAN+rVV10 is typically 25 to 35% too narrow, by our tests."], "caution": "Some of these results are doubtful; see the notes after them.", "structure": {"cell": {"a": 9.227, "b": 7.094, "c": 12.514}, "sites": [["Rb", "4c", 0.0199, 0.25, 0.1743], ["Rb", "4c", 0.3728, 0.25, 0.9134], ["Zn", "4c", 0.2737, 0.25, 0.5766], ["Cl", "4c", 0.0163, 0.25, 0.9088], ["Cl", "4c", 0.1851, 0.25, 0.4077], ["Cl", "8d", 0.1758, 0.5061, 0.6543]], "relaxed_in": "r²SCAN+rVV10", "starting_structure": "a calculated one from the Materials Project"}, "values": {"conductivity_W_per_m_K": null}, "ground_state": {"method": "r²SCAN+rVV10", "program": "dft", "energy_above_hull_meV_per_atom": 0, "magnetic_order": "none"}, "notes_on_the_results": {"notes": ["The conductivity isn't settled, since the fitted force constants give imaginary phonons, among them one of 9i cm⁻¹ at q = (1/3, 0, 0) (in the Brillouin zone of Pnma), with 86% of its kinetic energy on Cl (47% on Cl3 and 25% on Cl2) and 11% on Rb, which may be the fit's error or a real instability.", "With the imaginary modes simply left out, phono3py gives 0.25 W/(m K) at 300 K, as a mean over directions. That is by relaxation times and tunnelling, and without four-phonon scattering. It may be far off, and counts as no value. In our test in DFT, five real crystals with modes of up to 110i cm⁻¹ came out at 0.3 to 1.9 times their measured conductivities.", "Its harmonic spectrum, by frozen waves, leaves it unsettled whether any mode is imaginary. The lowest came out at 8i cm⁻¹ at q = (1/3, 0, 0).", "The remaining notes are on the crystal's structure and ground state.", "The crystal's relaxation began in space group Pna2_1 with 28 atoms in the primitive cell, and ended within 0.03 Å of the higher symmetry of space group Pnma."]}, "run_times": {"this_property": ["Drawing of randomly displaced supercells: 2 s on 4 vCPUs (AMD EPYC).", "r²SCAN+rVV10 single point, 54 runs: from 6 s (84 atoms, 2 k-points) to 43 s (140 atoms, 2 k-points) on 16 vCPUs, summing to 16 min.", "r²SCAN DFPT permittivity and Born charges with their ground state (28 atoms, 12 k-points, further k-points of its own for the field's response): 61 s on 16 vCPUs (Intel Xeon).", "phono3py, harmonic phonons, after a fit of force constants to given forces (28 atoms, 175 q-points): 1.8 min on 16 vCPUs (Intel Xeon).", "phono3py, phonon Boltzmann transport by relaxation times with three-phonon scattering, after a fit of force constants to given forces (28 atoms, 175 q-points): 1.7 min on 16 vCPUs (AMD EPYC).", "Together these used 5.6 vCPU-hours."]}}